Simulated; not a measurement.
{"reaction": "SiH3(CF3) → SiH3 + CF3", "what": "Loss of CF3 from (trifluoromethyl)silane as a radical, in the gas", "ligands": {"CF3": "trifluoromethyl"}, "about": "Each species is calculated as one uncharged molecule in vacuum, in its lowest form found, whatever its form in a real solid, liquid or vapour. Molecules are chosen to fill series, and some have never been made.", "series": ["Loss of CF3 from MH3(CF3) as a radical, in the gas", "Loss of X from SiH3X as a radical, in the gas", "Loss of CF3 from Si(CF3)Z3 as a radical, in the gas"], "method": {"program": "The DFT code, in Gaussian basis sets, with all electrons and scalar relativity (X2C).", "structures": "Shapes, conformers and spins were searched with the learned potential OrbMol-v2. The lowest few of each spin were then relaxed in PBE0-D3(BJ), which also gave the harmonic vibrations. That used x2c-TZVPPall on C and H, and the energies' basis on other atoms.", "energies": "Single points on those structures, each with a search for lower electronic states, in x2c-TZVPPall (quadruple zeta from K on) with added diffuse functions, and with no counterpoise correction. Open shells are unrestricted, and so is a singlet where that lowers it. Each species has the spin that is lowest in ωB97M-V, which is the main method. ωB97M(2) is a double hybrid.", "CCSD(T)": "On restricted Hartree–Fock orbitals, in x2c-TZVPPall, plus MP2's change on going to x2c-QZVPPall with added diffuse functions. Hf to Hg instead have cc-pwCVTZ-PP and cc-pwCVQZ-PP, with core potentials. The valence is correlated, with any shells just under it, and the rest is frozen. It isn't extrapolated to a complete basis.", "thermal_terms": "An ideal gas at 1 bar, of rigid rotors with PBE0-D3(BJ)'s unscaled harmonic vibrations. The entropy of modes under about 100 cm⁻¹ is damped by Grimme's formula. Only one conformer counts, so entropies and free energies of floppy molecules are rough. All the methods share these terms, and the spin–orbit shift.", "charges_and_bond_orders": "Intrinsic charges and spin populations come from the DFT code's own form of intrinsic atomic orbitals, and bond orders are Wiberg–Mayer indices in similar orbitals.", "spin_orbit_coupling": "Only degenerate radicals' first-order lowering is counted, from their PBE0 orbitals, or for a free atom from the DFT code's built-in PBE atom."}, "check_against_measurements": "On 36 measured main-group bond enthalpies (nearly all to H, halogens or alkyls, and none of them to Ga or In), ωB97M-V is off by a mean of 10 kJ/mol (3.1%), and passes the marks that were set beforehand. Its changes between like molecules are 18% off, and 40 of the 40 clear ones have the right sign. The other methods' mean errors are PBE0-D3(BJ) 4.7% on 39, r²SCAN-D4 5.4% on 39, ωB97M(2) 3.3%, CCSD(T) 3.3% on 38. Cases that the two ωB97M functionals were probably fitted to don't count for those.", "check_of_the_search": "Of 139 random reactions that were searched again, with 2.5 times the effort and other random starts, 0 of 263 species and 2 of 32 saddles came out over 4 kJ/mol lower. The largest fall in a barrier was 41 kJ/mol (13%). The reaction enthalpies moved by a mean of 0.1 kJ/mol (0.04%). That leaves out 1 whose repeat hadn't ended.", "products_less_reactants": {"enthalpy_at_298_K_kJ_per_mol": {"ωB97M-V": 364.5, "PBE0-D3(BJ)": 333.7, "r²SCAN-D4": 323.9, "ωB97M(2)": 360.4, "CCSD(T)": 354.3}, "agreement": "The 5 values agree on its sign. They span 41 kJ/mol, or 11% of ωB97M-V's.", "its_parts_kJ_per_mol": {"ωB97M-V electronic energy": 374.7, "spin–orbit shift": 0.0, "PBE0-D3(BJ) zero-point energy": -14.0, "heating to 298 K": 3.8}, "PBE0-D3(BJ)_entropy_at_298_K_J_per_mol_K": 169, "ωB97M-V_Gibbs_energy_at_1_bar_kJ_per_mol": {"298 K": 314, "500 K": 280, "700 K": 247}, "D3(BJ)_dispersion's_part_of_PBE0's_value_kJ_per_mol": 4.9}, "the_broken_bond_in_PBE0-D3(BJ)": {"ligand": "CF3", "distances_Å": {"Si–C": 1.933}, "bond_order": 0.84, "relaxed_force_constant_N_per_m": 256, "ligand's_intrinsic_charge_e": -0.28, "ligand's_Bader_charge_e": -0.75, "electronic_energy_to_part_the_unrelaxed_fragments_kJ_per_mol": 363, "their_relaxation_afterwards_kJ_per_mol": {"the rest": 0, "the ligand": -20}}, "ceilings_on_the_rate": {"method": "A rough ceiling, as no path was searched: the equilibrium constant, times the rate at which the two products would rejoin if every collision of hard spheres 5 Å across did so, and at most kT/h. A barrier to rejoining, a change of spin or the need to line up makes the real rate lower, perhaps by powers of ten. It's the forward rate alone, in the high-pressure limit, so a small molecule at a reactor's pressure can be far slower, and a surface far faster. The rates aren't checked against measurements, and an error of 10 kJ/mol changes one 8-fold at 300 °C. The methods share their entropies, whose error can be tenfold too, and isn't in the spread.", "200 °C": {"log10_of_the_rate_per_s": {"ωB97M-V": -21.5, "PBE0-D3(BJ)": -18.1, "r²SCAN-D4": -17.0, "ωB97M(2)": -21.1, "CCSD(T)": -20.4}, "spread_across_methods_in_powers_of_ten": 4.5, "in_ωB97M-V": {"set_by": "the products' parting", "ΔH_kJ_per_mol": 363, "log10_of_the_prefactor_of_exp(−ΔH/RT)_per_s": 18.6}}, "300 °C": {"log10_of_the_rate_per_s": {"ωB97M-V": -14.6, "PBE0-D3(BJ)": -11.7, "r²SCAN-D4": -10.8, "ωB97M(2)": -14.2, "CCSD(T)": -13.6}, "spread_across_methods_in_powers_of_ten": 3.7, "in_ωB97M-V": {"set_by": "the products' parting", "ΔH_kJ_per_mol": 362, "log10_of_the_prefactor_of_exp(−ΔH/RT)_per_s": 18.4}}, "400 °C": {"log10_of_the_rate_per_s": {"ωB97M-V": -9.7, "PBE0-D3(BJ)": -7.3, "r²SCAN-D4": -6.5, "ωB97M(2)": -9.4, "CCSD(T)": -8.9}, "spread_across_methods_in_powers_of_ten": 3.2, "in_ωB97M-V": {"set_by": "the products' parting", "ΔH_kJ_per_mol": 361, "log10_of_the_prefactor_of_exp(−ΔH/RT)_per_s": 18.3}}}, "species": [{"species": "SiH3(CF3)", "name": "(trifluoromethyl)silane", "formula": "CH3F3Si", "spin": "singlet", "starts_relaxed": {"by the learned potential": 16, "by DFT, until clearly higher": 3}, "in_PBE0-D3(BJ)": {"bonds_to_the_centre": [{"ligand": "H", "count": 3, "distances_Å": {"Si–H": 1.479}, "bond_order": 0.97, "relaxed_force_constant_N_per_m": 293, "ligand's_intrinsic_charge_e": -0.1}, {"ligand": "CF3", "count": 1, "distances_Å": {"Si–C": 1.933}, "bond_order": 0.84, "relaxed_force_constant_N_per_m": 256, "ligand's_intrinsic_charge_e": -0.28}], "angles_degrees": {"C–Si–H": [107], "H–Si–H": [112]}, "centre's_charge_e": {"intrinsic": 0.59, "Bader": 2.71}, "dipole_moment_D": 2.19, "highest_filled_level_eV": -9.66, "orbital_gap_eV": 9.44, "zero_point_energy_kJ_per_mol": 101.7, "entropy_at_298_K_J_per_mol_K": 313, "strongest_harmonic_infrared_bands_[cm⁻¹,km/mol]": [[638, 72], [890, 219], [1129, 443], [1226, 139], [2269, 149]], "atoms_Å": "Si 0.000 0.000 0.000; H -1.256 -0.629 0.462; H -0.225 1.383 -0.474; H 1.053 -0.057 1.037; F 1.779 -0.533 -2.011; C 0.631 -1.026 -1.512; F 0.868 -2.310 -1.185; F -0.260 -1.039 -2.520"}}, {"species": "SiH3", "name": "silyl radical", "formula": "H3Si", "spin": "doublet", "⟨S²⟩_in_ωB97M-V": 0.751, "starts_relaxed": {"by the learned potential": 16, "by DFT, until clearly higher": 3}, "in_PBE0-D3(BJ)": {"bonds_to_the_centre": [{"ligand": "H", "count": 3, "distances_Å": {"Si–H": 1.485}, "bond_order": 0.98, "relaxed_force_constant_N_per_m": 282, "ligand's_intrinsic_charge_e": -0.1}], "angles_degrees": {"H–Si–H": [111]}, "centre's_charge_e": {"intrinsic": 0.3, "Bader": 2.0}, "centre's_intrinsic_spin_population": 1.01, "dipole_moment_D": 0.01, "highest_filled_level_eV": -6.4, "orbital_gap_eV": 3.84, "zero_point_energy_kJ_per_mol": 55.4, "entropy_at_298_K_J_per_mol_K": 217, "strongest_harmonic_infrared_bands_[cm⁻¹,km/mol]": [[746, 54], [925, 114], [2195, 7], [2235, 209]], "atoms_Å": "Si 0.000 0.000 0.000; H 1.078 -0.775 -0.666; H 0.330 1.447 0.047; H -0.283 -0.531 1.358"}}, {"species": "CF3", "name": "trifluoromethyl radical", "formula": "CF3", "smiles": "F[C](F)F", "spin": "doublet", "⟨S²⟩_in_ωB97M-V": 0.752}], "run_times": ["search over shapes, conformers and spins, with the learned potential OrbMol-v2, 3 runs (4 to 8 atoms): 11 to 20 s each on 4 vCPUs (AMD EPYC).", "PBE0-D3(BJ) relaxations and vibrations, in the DFT code, 3 runs (4 to 8 atoms): 10 to 60 s each on 4 vCPUs (AMD EPYC).", "single points in four functionals, with PBE0's charges and bond orders, in the DFT code, 3 runs (4 to 8 atoms): 10 to 27 s each on 4 vCPUs (AMD EPYC).", "CCSD(T) in a triple-zeta basis, and MP2 in a quadruple-zeta one, in the DFT code (8 atoms): 25 s on 8 vCPUs (AMD EPYC).", "CCSD(T) in a triple-zeta basis, and MP2 in a quadruple-zeta one, in the DFT code, 2 runs (4 atoms): 4 to 17 s each on 4 vCPUs (AMD EPYC).", "PBE0-D3(BJ) single points of the two unrelaxed fragments, in the DFT code (4 atoms): 4 s on 4 vCPUs (AMD EPYC)."]}